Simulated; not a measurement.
{"material": "amorphous Al₀.₈Hf₀.₂O₁.₆ on 4H-SiC", "family": "amorphous insulators on GaN and silicon carbide", "design": {"channel": "4H-SiC", "host": "Al", "guest": "Hf", "share": 0.2, "nitrogen": 0}, "what": "one cell of amorphous Al₀.₈Hf₀.₂O₁.₆", "formula": "Al36Hf9O72", "method": "Quenched from the melt with the learned potential PET-MAD, which also gave the vibrations, and relaxed with its cell in r²SCAN (our DFT code). The gap with vibrations is from one snapshot, so its difference from the gap at rest is noisy. A gap is at Γ. It passes over one filled level for every 20 anions, and up to as many empty ones that are spread over fewer than ten atoms. Our DFT code is version 0.2.0, and VASP is version 6.6.1, in our patched build r10. PET-MAD gives forces in two ways, as the gradient of its energy and by a quicker direct prediction, which needn't agree with it. This cell was quenched with the gradient, and the glasses in the method's own check against measurements with the direct forces. The optical permittivity is from r²SCAN in VASP.", "check_against_measurements": {"summary": "Barriers for holes were compared with 18 photoemission values from three groups, mostly of simple oxides on GaN. A change of insulator within one group's values was 0.63 eV off, against 1.03 eV for predicting no change, but among the metal oxides alone it was hardly better than predicting no change. Barriers for electrons failed the same check (1.6 eV off, no better than no change), and oxynitrides, the interface's own dipole and the other properties are unchecked.", "properties": {"barrier for holes": {"bar": "missed, with an error in a change of 0.63 eV, where 0.5 was allowed and predicting no change gives 1.03", "least_change_taken_as_resolved": "0.65 eV"}}, "failed": {"barrier for electrons": "an error in a change of 1.63 eV, against a bar of 0.50 and 1.60 for predicting no change"}}, "known_limit": "Against 12 measured cases on GaN and SiC, ten of this method's conduction edges were within about 0.8 eV, as often high as low. MgO's was about 3 eV too low, and that of an oxide of Al and Ti 1.5 eV too high. So a change in the barrier for electrons between insulators was no better than predicting none.", "caveats": ["By our own rule, a cell is partly crystallised if its cations' strongest Bragg peak is over half a perfect crystal's. Glassy ones have 0.15 to 0.4 of it, and some lie between.", "The hybrid's gaps of these glasses can miss those of real films by about 2 eV either way. Silica's is 9.9 eV against a measured 8.9 (Afanas'ev and Stesmans, 2000), and MgO's barriers on GaN are 2.3 eV for holes and 0.1 for electrons, against a measured 1.2 and 2.8 (Supardan and colleagues, 2019)."], "quench_ps": 14.1, "partly_crystallised": false, "density_g_cm3": 4.592, "optical_permittivity_zz": 3.061, "gap_ev": {"r2scan": 4.687, "hse06": 5.753, "dielectric_dependent_pbe0": 7.261, "dielectric_dependent_pbe0_with_vibrations": 7.062}, "cations": {"Al": {"anions_around": 4.528, "median_bond_angstrom": 1.801}, "Hf": {"anions_around": 6.778, "median_bond_angstrom": 2.123}}, "largest_force_left_ev_angstrom": 0.031, "structure_from_learned_potential": {"lattice_angstrom": [[11.071, 0.0, 0.0], [0.0, 11.071, 0.0], [0.0, 0.0, 11.071]], "sites_fractional": [["Al", 0.9625, 0.3036, 0.3034], ["O", 0.4689, 0.6116, 0.0557], ["Al", 0.5945, 0.3749, 0.1277], ["O", 0.0707, 0.0315, 0.4088], ["O", 0.7417, 0.3747, 0.6217], ["O", 0.8263, 0.9992, 0.4726], ["O", 0.2128, 0.5948, 0.9681], ["Al", 0.8835, 0.0529, 0.1025], ["O", 0.4982, 0.3669, 0.7268], ["Al", 0.2186, 0.6238, 0.2712], ["O", 0.4551, 0.5664, 0.4129], ["O", 0.895, 0.3926, 0.1912], ["O", 0.7275, 0.7661, 0.603], ["O", 0.8933, 0.9578, 0.9657], ["Al", 0.1143, 0.893, 0.6803], ["O", 0.0543, 0.5349, 0.818], ["O", 0.9055, 0.1285, 0.255], ["O", 0.6256, 0.158, 0.8773], ["O", 0.2231, 0.6165, 0.4336], ["O", 0.4668, 0.8956, 0.0083], ["O", 0.7078, 0.7595, 0.9705], ["O", 0.0267, 0.4171, 0.4027], ["O", 0.85, 0.1889, 0.0279], ["O", 0.3383, 0.7169, 0.2227], ["O", 0.09, 0.213, 0.804], ["Al", 0.4369, 0.405, 0.3889], ["Hf", 0.1748, 0.219, 0.9762], ["O", 0.2376, 0.9861, 0.2618], ["Al", 0.6197, 0.0688, 0.2157], ["Al", 0.6089, 0.0626, 0.7613], ["Hf", 0.3656, 0.8875, 0.1694], ["O", 0.5075, 0.9646, 0.2656], ["Al", 0.3592, 0.9612, 0.8998], ["O", 0.9895, 0.9224, 0.1847], ["O", 0.0006, 0.3736, 0.6338], ["O", 0.8997, 0.7669, 0.8027], ["Al", 0.7311, 0.8158, 0.1174], ["Al", 0.8267, 0.5385, 0.165], ["O", 0.738, 0.9757, 0.1521], ["O", 0.0759, 0.6898, 0.2881], ["O", 0.0529, 0.357, 0.9823], ["Al", 0.5417, 0.7479, 0.9892], ["Al", 0.3353, 0.3884, 0.7395], ["O", 0.2607, 0.5106, 0.6619], ["Al", 0.877, 0.4135, 0.5129], ["O", 0.0379, 0.5919, 0.5669], ["O", 0.0732, 0.9479, 0.8288], ["O", 0.1277, 0.8372, 0.5112], ["Al", 0.5392, 0.1225, 0.481], ["O", 0.4763, 0.9722, 0.7675], ["Al", 0.7712, 0.6912, 0.4605], ["O", 0.8428, 0.5781, 0.7041], ["O", 0.0434, 0.7354, 0.0448], ["Al", 0.0223, 0.3611, 0.8003], ["Al", 0.5383, 0.8672, 0.3968], ["Al", 0.9723, 0.9256, 0.4834], ["Al", 0.98, 0.7645, 0.1914], ["Al", 0.2136, 0.1497, 0.723], ["Al", 0.8888, 0.3575, 0.0193], ["O", 0.7421, 0.9661, 0.7402], ["O", 0.8323, 0.708, 0.1902], ["Al", 0.0789, 0.0692, 0.2491], ["Al", 0.9024, 0.9303, 0.8021], ["Al", 0.7339, 0.9265, 0.5832], ["O", 0.6534, 0.1271, 0.3605], ["O", 0.4731, 0.4216, 0.2317], ["O", 0.5243, 0.3048, 0.474], ["O", 0.3993, 0.5331, 0.8447], ["O", 0.2215, 0.4918, 0.1888], ["O", 0.6038, 0.1534, 0.6272], ["O", 0.8074, 0.5413, 0.4432], ["O", 0.2106, 0.0162, 0.6336], ["O", 0.1196, 0.74, 0.7263], ["O", 0.915, 0.7765, 0.4373], ["O", 0.2815, 0.3688, 0.3957], ["O", 0.7207, 0.3706, 0.0246], ["O", 0.5499, 0.7402, 0.8217], ["Al", 0.6977, 0.215, 0.9966], ["O", 0.9599, 0.9335, 0.6436], ["Hf", 0.0767, 0.9131, 0.0012], ["Hf", 0.5296, 0.6174, 0.2392], ["Hf", 0.1487, 0.4304, 0.5357], ["O", 0.3163, 0.8191, 0.8289], ["O", 0.2574, 0.2827, 0.6434], ["Hf", 0.2534, 0.9781, 0.4494], ["Hf", 0.3353, 0.4647, 0.0273], ["O", 0.3834, 0.8287, 0.4284], ["O", 0.6315, 0.7373, 0.3779], ["O", 0.2543, 0.9321, 0.031], ["O", 0.1061, 0.2349, 0.267], ["O", 0.8577, 0.2739, 0.428], ["O", 0.5823, 0.7716, 0.1562], ["O", 0.0744, 0.0909, 0.0766], ["O", 0.5898, 0.9553, 0.5162], ["O", 0.3846, 0.7132, 0.6379], ["Al", 0.3625, 0.6756, 0.4886], ["Al", 0.5974, 0.3125, 0.615], ["O", 0.9054, 0.5365, 0.025], ["O", 0.3876, 0.0887, 0.4576], ["Hf", 0.7304, 0.7032, 0.7879], ["O", 0.2749, 0.3541, 0.8851], ["Al", 0.223, 0.34, 0.2484], ["O", 0.6679, 0.5267, 0.8274], ["Al", 0.8105, 0.1307, 0.3865], ["Al", 0.0653, 0.6972, 0.4534], ["Al", 0.535, 0.4542, 0.8597], ["Al", 0.9882, 0.6438, 0.7143], ["O", 0.6064, 0.2026, 0.1329], ["O", 0.6718, 0.5166, 0.1945], ["O", 0.2836, 0.2905, 0.108], ["O", 0.2858, 0.1026, 0.8644], ["Al", 0.784, 0.4435, 0.7568], ["Hf", 0.258, 0.6441, 0.7931], ["O", 0.4997, 0.3832, 0.9956], ["Al", 0.4472, 0.8191, 0.735], ["Al", 0.0502, 0.5802, 0.9764], ["O", 0.8707, 0.3552, 0.8483]]}, "structure_after_r2scan": {"lattice_angstrom": [[11.245, 0.026, 0.163], [0.026, 10.775, 0.167], [0.163, 0.167, 11.136]], "sites_fractional": [["Al", 0.9646, 0.3112, 0.3025], ["O", 0.4665, 0.6147, 0.0575], ["Al", 0.592, 0.3761, 0.1243], ["O", 0.0683, 0.0352, 0.4083], ["O", 0.7431, 0.3689, 0.6256], ["O", 0.8224, 0.0022, 0.479], ["O", 0.2107, 0.5905, 0.9613], ["Al", 0.887, 0.049, 0.1061], ["O", 0.4951, 0.3648, 0.7217], ["Al", 0.2193, 0.6268, 0.2735], ["O", 0.4499, 0.5626, 0.4153], ["O", 0.8923, 0.3966, 0.1902], ["O", 0.7261, 0.7639, 0.6034], ["O", 0.8946, 0.9527, 0.9693], ["Al", 0.1111, 0.896, 0.68], ["O", 0.0586, 0.5234, 0.8126], ["O", 0.9062, 0.1267, 0.255], ["O", 0.6386, 0.1702, 0.8707], ["O", 0.2214, 0.6147, 0.4346], ["O", 0.4664, 0.9015, 0.0092], ["O", 0.7086, 0.7585, 0.9682], ["O", 0.0326, 0.4208, 0.4], ["O", 0.8511, 0.1883, 0.0305], ["O", 0.3403, 0.7198, 0.2254], ["O", 0.0908, 0.217, 0.8121], ["Al", 0.4333, 0.3993, 0.3887], ["Hf", 0.1757, 0.2267, 0.9794], ["O", 0.2374, 0.994, 0.2617], ["Al", 0.6216, 0.0664, 0.2187], ["Al", 0.6116, 0.0655, 0.7662], ["Hf", 0.3651, 0.8942, 0.1708], ["O", 0.5064, 0.9641, 0.2669], ["Al", 0.3582, 0.9606, 0.902], ["O", 0.9898, 0.9189, 0.1835], ["O", 0.9983, 0.3654, 0.6262], ["O", 0.8999, 0.7653, 0.8004], ["Al", 0.7341, 0.815, 0.1118], ["Al", 0.818, 0.5386, 0.1523], ["O", 0.74, 0.9746, 0.1542], ["O", 0.0781, 0.6934, 0.2916], ["O", 0.0556, 0.3702, 0.9979], ["Al", 0.5442, 0.7514, 0.9895], ["Al", 0.3352, 0.3883, 0.7339], ["O", 0.2702, 0.5164, 0.6505], ["Al", 0.8775, 0.4114, 0.5147], ["O", 0.0396, 0.5925, 0.5708], ["O", 0.0723, 0.9493, 0.8291], ["O", 0.1256, 0.8388, 0.514], ["Al", 0.5379, 0.1212, 0.4827], ["O", 0.4775, 0.9796, 0.7727], ["Al", 0.7698, 0.6939, 0.4605], ["O", 0.8477, 0.5727, 0.7097], ["O", 0.046, 0.7253, 0.0476], ["Al", 0.0185, 0.3595, 0.7861], ["Al", 0.5315, 0.865, 0.4009], ["Al", 0.9688, 0.9314, 0.4882], ["Al", 0.9796, 0.7566, 0.1911], ["Al", 0.2102, 0.148, 0.7282], ["Al", 0.8884, 0.3578, 0.0196], ["O", 0.7394, 0.9617, 0.7428], ["O", 0.8322, 0.7049, 0.1877], ["Al", 0.0767, 0.0697, 0.2479], ["Al", 0.9032, 0.9313, 0.805], ["Al", 0.7248, 0.9283, 0.5858], ["O", 0.6541, 0.1267, 0.3599], ["O", 0.472, 0.4182, 0.2325], ["O", 0.5249, 0.3036, 0.4755], ["O", 0.4024, 0.5382, 0.8419], ["O", 0.2252, 0.4961, 0.1887], ["O", 0.6069, 0.1493, 0.6249], ["O", 0.8089, 0.5418, 0.4483], ["O", 0.2098, 0.0191, 0.6331], ["O", 0.1201, 0.7395, 0.7291], ["O", 0.9149, 0.7799, 0.4404], ["O", 0.28, 0.3622, 0.3939], ["O", 0.7223, 0.3737, 0.0256], ["O", 0.5538, 0.7448, 0.8227], ["Al", 0.702, 0.2149, 0.9969], ["O", 0.962, 0.9432, 0.6468], ["Hf", 0.0785, 0.9083, 0.0008], ["Hf", 0.5268, 0.6183, 0.241], ["Hf", 0.1496, 0.432, 0.5316], ["O", 0.3198, 0.8196, 0.8291], ["O", 0.2527, 0.2847, 0.6447], ["Hf", 0.2516, 0.9813, 0.4485], ["Hf", 0.3391, 0.4702, 0.0256], ["O", 0.3771, 0.827, 0.4289], ["O", 0.6298, 0.7365, 0.38], ["O", 0.2526, 0.9252, 0.0337], ["O", 0.1035, 0.2386, 0.2613], ["O", 0.8593, 0.2757, 0.4259], ["O", 0.5863, 0.7716, 0.1535], ["O", 0.0752, 0.0906, 0.075], ["O", 0.5829, 0.9505, 0.5191], ["O", 0.3903, 0.7195, 0.6386], ["Al", 0.3568, 0.6689, 0.4967], ["Al", 0.5992, 0.3125, 0.6124], ["O", 0.8978, 0.5378, 0.0126], ["O", 0.3892, 0.088, 0.4566], ["Hf", 0.7323, 0.7021, 0.7883], ["O", 0.2789, 0.3565, 0.8829], ["Al", 0.2238, 0.3399, 0.2476], ["O", 0.6648, 0.521, 0.8229], ["Al", 0.8085, 0.1327, 0.3839], ["Al", 0.0626, 0.7005, 0.4541], ["Al", 0.5315, 0.4496, 0.8524], ["Al", 0.9897, 0.642, 0.7182], ["O", 0.6052, 0.2, 0.1296], ["O", 0.6668, 0.5164, 0.192], ["O", 0.2854, 0.2907, 0.1077], ["O", 0.2823, 0.1028, 0.8662], ["Al", 0.7827, 0.4355, 0.7598], ["Hf", 0.2609, 0.6458, 0.7888], ["O", 0.5006, 0.3829, 0.9937], ["Al", 0.452, 0.8235, 0.735], ["Al", 0.0528, 0.5547, 0.976], ["O", 0.8753, 0.3493, 0.8496]]}, "run_times": ["r²SCAN and HSE06 on the channel's crystal in our DFT code (8 atoms): 8 s on 16 vCPUs (Intel Xeon).", "melt and quench of the insulator on the channel with PET-MAD, 10 runs (284 atoms): 934 to 4,664 s each on 16 vCPUs (AMD EPYC, Intel Xeon).", "r²SCAN relaxation of the stack in our DFT code, 10 runs (380 atoms): 167 to 525 s each on 16 vCPUs (AMD EPYC).", "melt, quench and vibrations of the glass with PET-MAD, on its energy's gradient, 6 runs (117 atoms): 4,605 to 6,360 s each on 4 vCPUs (AMD EPYC).", "r²SCAN relaxation of the glass in our DFT code, 6 runs (117 atoms): 74 to 332 s each on 16 vCPUs (AMD EPYC).", "levels of the glass in our DFT code, once with HSE06 and twice with dielectric-dependent PBE0, 6 runs (117 atoms): 200 to 386 s each on 16 vCPUs (AMD EPYC)."]}